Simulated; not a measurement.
{"formula": "K2MgBeAs2", "space_group": "Ibam", "property": "spin–orbit splittings at the band edges", "method": {"name": "r²SCAN with spin–orbit coupling", "program": "dft", "known_error": "In our tests on 11 semiconductors with no atom heavier than tellurium, r²SCAN's split-off energies were typically 5% under the measured ones (in Carrier and Wei, arXiv:cond-mat/0403409), while its gaps are usually too narrow, and its spin splittings have had only one test against measurement (Sakano et al., arXiv:1205.3005)."}, "notes": ["The bands, and so the gap, were made self-consistent with spin–orbit coupling, with no atom moved.", "The crystal has an inversion, which with time reversal keeps every level twofold, so no band's spins are split.", "Coordinates of k are in the reciprocal axes of the conventional cell.", "The remaining notes are on the crystal's structure and ground state.", "The gap in r²SCAN is typically 20 to 30% too narrow, by our tests."], "structure": {"cell": {"a": 6.112, "b": 15.346, "c": 6.127}, "sites": [["K", "8j", 0.2487, 0.1753, 0], ["Mg", "4a", 0, 0, 0.25], ["Be", "4b", 0.5, 0, 0.25], ["As", "8j", 0.2202, 0.4124, 0]], "relaxed_in": "r²SCAN", "starting_structure": "a calculated one from the Alexandria database"}, "values": {"r²SCAN_gap_without_the_coupling_eV": 1.83, "r²SCAN_gap_with_the_coupling_eV": 1.75, "valence_top_at": "zone-boundary point k = (0, 1, 0)", "conduction_bottom_at": "Γ", "valence_spin_splitting_meV": 0, "valence_spin_splitting_coefficient_α_eV_Å": 0, "conduction_spin_splitting_meV": 0, "conduction_spin_splitting_coefficient_α_eV_Å": 0}, "ground_state": {"method": "r²SCAN", "program": "dft", "energy_above_hull_meV_per_atom": 75, "magnetic_order": "none"}, "notes_on_the_results": {"notes": ["Without the coupling, neither edge is a threefold level that lies clear of the other bands, so no split-off energy is given."]}, "run_times": {"this_property": ["r²SCAN+SOC single point with band energies (12 atoms, 32 k-points, with a search for the band edges over many further k-points): 14 s on 16 vCPUs (Intel Xeon)."]}}